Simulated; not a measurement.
{"formula": "Zn2GaV3O11", "space_group": "P-1", "property": "effective masses", "method": {"name": "r²SCAN without spin–orbit coupling or phonons, as the bare bands' conductivity masses, averaged over each edge's carriers at 300 K", "program": "The DFT code and BoltzTraP2 26.3.1"}, "notes": ["A carrier's mass is the harmonic mean over directions.", "The distance to the next band is the least at one k-point, among the states within 0.1 eV of the edge.", "A density-of-states mass gives the effective density of states at 300 K, and can lie under the conductivity mass where a band isn't parabolic.", "Coordinates of k are in the reciprocal axes of the conventional cell.", "The remaining notes are on the crystal's structure and ground state.", "In our tests on thirteen oxides of pentavalent V, the gap in r²SCAN was from 13% narrower than the measured one to 30% wider, and more often wider."], "caution": "Some of these results are doubtful; see the notes after them.", "structure": {"cell": {"a": 6.455, "b": 6.799, "c": 9.845, "alpha": 97.83, "beta": 101.73, "gamma": 101.36}, "sites": [["Zn", "2i", 0.1779, 0.3785, 0.3367], ["Zn", "2i", 0.2147, 0.9953, 0.7221], ["Ga", "2i", 0.3108, 0.3241, 0.9974], ["V", "2i", 0.2447, 0.8223, 0.0252], ["V", "2i", 0.3017, 0.9256, 0.3861], ["V", "2i", 0.3248, 0.5148, 0.7125], ["O", "2i", 0.0182, 0.288, 0.0039], ["O", "2i", 0.1103, 0.0661, 0.3525], ["O", "2i", 0.1527, 0.6823, 0.7245], ["O", "2i", 0.1875, 0.6837, 0.3589], ["O", "2i", 0.255, 0.3001, 0.7864], ["O", "2i", 0.284, 0.0297, 0.9401], ["O", "2i", 0.3057, 0.432, 0.5453], ["O", "2i", 0.3469, 0.922, 0.1951], ["O", "2i", 0.3759, 0.6227, 0.9884], ["O", "2i", 0.3868, 0.9918, 0.5794], ["O", "2i", 0.3931, 0.3709, 0.2111]], "relaxed_in": "r²SCAN", "starting_structure": "a calculated one from the Materials Project"}, "values": {"electron_mass_mₑ": 9.6, "electron_masses_by_direction_mₑ": {"at 8° from [101]": 6.8, "at 9° from [1−1−1]": 9.4, "at 16° from [110]": 17}, "electron_density_of_states_mass_mₑ": 7.9, "effective_density_of_conduction_states_at_300_K_per_cm3": 5.5e+20, "conduction_bottom_at": "zone-boundary point k = (0, 0, 0.5)", "distance_to_the_next_conduction_band_eV": 0.0, "hole_mass_mₑ": 10, "hole_masses_by_direction_mₑ": {"at 15° from [11−1]": 5.8, "at 10° from [1−10]": 12, "at 24° from [111]": 33}, "hole_density_of_states_mass_mₑ": 12, "effective_density_of_valence_states_at_300_K_per_cm3": 1.1e+21, "valence_top_at": "near k = (−0.43, 0.14, 0.56)", "distance_to_the_next_valence_band_eV": 0.01}, "ground_state": {"method": "r²SCAN", "program": "dft", "energy_above_hull_meV_per_atom": 2, "magnetic_order": "none"}, "notes_on_the_results": {"notes": ["HSE06 puts the valence top near k = (0.16, −0.39, 0.08), so the holes' masses may differ from these."], "on_the_method": {"known_error": "We have no test on bands as narrow as its electrons' and holes', whose masses depend strongly on the functional, and whose real carriers often hop as small polarons."}}, "run_times": {"this_property": ["r²SCAN single point with band energies, 6 runs (34 atoms, 24 k-points): from 10 s (bands at 1 k-point) to 81 s (bands at 320 k-points) on 16 vCPUs (AMD EPYC), summing to 4.7 min.", "BoltzTraP2, band interpolation and Boltzmann transport (34 atoms, 11 bands, 530 irreducible k-points): 7 s on 4 vCPUs (AMD EPYC).", "Together these used 76 vCPU-minutes."]}}